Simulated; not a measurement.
{"material": "amorphous Cu₅₈Mo₄₂", "nominal_atomic_percent": {"Cu": 58.0, "Mo": 42.0}, "how_its_cells_were_made": "The learned potential PET-MAD-S 1.6 cooled 6 melts of about 100 atoms (starting temperature 1700 to 2000 K) at 14 to 16 K/ps, with its pressure corrected to DFT's, to 45% of their starting temperature, and then to 300 K in a few ps. VASP, in r²SCAN at one k-point, without spin, then relaxed each glass's atoms and volume at 0 K. So fast a quench leaves more disorder than a real glass has, and the composition may really crystallise or unmix.", "caution": "Some of these results are doubtful; see the notes after them.", "cell": "Number 2 of 6. One cell's values scatter about the glass's.", "atoms_in_the_cell": {"Cu": 58, "Mo": 42}, "structure": {"method": "A learned potential's quench, relaxed in r²SCAN by VASP.", "cubic_cell_side_angstrom": 11.073, "positions_angstrom": {"Cu": [[3.14, 4.08, 8.01], [5.6, 4.58, 7.68], [10.23, 1.06, 3.41], [0.16, 9.95, 3.75], [2.58, 3.5, 10.62], [8.73, 10.42, 4.29], [9.43, 3.34, 3.63], [1.55, 0.81, 2.86], [3.43, 10.1, 0.97], [7.19, 2.93, 7.63], [9.8, 5.3, 2.13], [4.83, 2.56, 6.48], [1.63, 8.79, 5.67], [5.25, 10.57, 9.42], [4.97, 2.66, 9.12], [2.1, 1.8, 9.17], [10.55, 0.66, 1.11], [9.54, 9.59, 2.06], [2.35, 4.1, 3.63], [6.42, 1.97, 0.95], [0.45, 3.13, 2.08], [0.63, 2.46, 4.71], [1.91, 0.97, 0.53], [4.92, 3.65, 0.81], [8.71, 1.28, 7.73], [5.79, 10.67, 0.59], [3.06, 2.56, 1.89], [3.83, 0.8, 7.96], [0.39, 8.62, 7.84], [2.08, 2.09, 6.77], [0.27, 2.41, 10.63], [7.06, 1.55, 9.78], [1.58, 4.32, 6.02], [1.46, 10.86, 7.64], [10.0, 10.39, 8.16], [3.11, 5.07, 1.21], [7.71, 10.36, 9.19], [8.02, 10.36, 6.57], [0.49, 10.99, 9.96], [10.99, 1.75, 8.1], [2.88, 10.6, 9.8], [10.56, 0.53, 6.03], [8.72, 1.73, 5.38], [2.76, 7.7, 1.19], [9.45, 1.0, 9.97], [1.73, 6.44, 4.83], [10.32, 7.52, 3.75], [1.18, 5.79, 2.35], [1.62, 0.12, 5.22], [6.22, 0.66, 7.54], [0.02, 4.9, 4.22], [1.47, 8.05, 3.16], [4.21, 1.35, 10.99], [1.01, 9.82, 1.39], [10.34, 9.23, 5.88], [4.49, 4.98, 9.97], [8.16, 0.17, 0.66], [7.17, 10.11, 2.51]], "Mo": [[5.63, 6.25, 0.93], [10.96, 7.46, 0.95], [4.05, 7.84, 5.39], [3.25, 9.75, 3.57], [8.54, 5.66, 4.45], [9.27, 3.64, 9.4], [7.04, 3.73, 5.13], [0.57, 4.22, 8.48], [4.15, 6.65, 8.06], [8.3, 7.93, 5.54], [6.38, 6.64, 6.4], [9.89, 3.83, 6.41], [6.13, 9.28, 4.72], [4.19, 10.72, 5.76], [4.78, 0.56, 2.85], [6.43, 6.72, 9.25], [8.57, 6.12, 10.97], [0.21, 4.91, 11.07], [8.55, 8.03, 8.23], [6.99, 4.23, 10.24], [6.14, 6.27, 3.82], [10.59, 6.56, 9.2], [3.73, 6.39, 3.26], [6.32, 0.98, 4.9], [4.61, 8.12, 10.46], [8.31, 5.35, 7.75], [5.12, 3.47, 3.48], [7.26, 8.63, 0.08], [7.7, 1.66, 3.0], [9.79, 9.01, 10.5], [4.11, 5.02, 5.43], [2.27, 6.25, 10.11], [8.08, 7.42, 2.21], [5.99, 8.9, 7.59], [7.32, 4.4, 2.1], [1.38, 8.5, 10.13], [5.17, 8.52, 2.28], [3.37, 1.8, 4.46], [9.0, 2.98, 0.87], [1.84, 6.56, 7.39], [3.33, 8.99, 7.81], [10.57, 6.36, 6.41]]}}, "density": {"method": "The volume that VASP's r²SCAN gave after the learned potential's quench.", "known_error": "Against 31 measured amorphous metals it was 3% high on average, and its root-mean-square error in a change was 9%.", "g_per_cm3": 9.44}, "resistivity": {"method": "Calculated by the Kubo–Greenwood formula, in r²SCAN without spin, by our plane-wave PAW DFT code, at 500 eV on a shifted 3×3×3 mesh. The formula's delta function is broadened to a half-width of 0.1 eV at 1/e of its height. The conductivity is averaged over the axes. The structure is VASP's relaxed one, with no thermal motion, so the temperature enters only by the Fermi function. Spin–orbit coupling, localisation beyond the cell, and a real sample's impurities, voids and surfaces are left out.", "known_error": "It narrowly missed our bar on 93 measured amorphous metals with under 40% of Mn, Fe and Co. It was about 10% low on average, and the root-mean-square error of the logarithm was 26% (32% among films), against 53% for one constant. By a split made afterwards, the 71 that are based on transition metals give 21% against 28%, with 83% of clearly different pairs in the right order, where our bar is 85%. All ten that measure over 300 µΩ cm came out at 0.4 to 0.7 of that. Only one of the 93 held nitrogen, and none was a boride or phosphide of an early transition metal.", "at_300_k_microohm_cm": 118.0, "at_other_broadenings_microohm_cm": {"0.05 eV": 129.0, "0.2 eV": 114.0, "0.4 eV": 115.0}, "notes_on_the_results": {"cautions": ["Among the checked alloys that were calculated at 100 to 200 µΩ cm, one constant did as well as this method (22%), so a small difference from another such alloy may not be real."]}}, "density_of_states": {"method": "Our sums over the same levels, in r²SCAN without spin, by our plane-wave PAW DFT code, each broadened by exp(−x²/s²) with s = 0.15 eV, and counting both spins.", "known_error": "It wasn't checked against measurements. A measured Sommerfeld coefficient is larger than the bare one, by the electrons' coupling to vibrations and spins.", "at_the_fermi_level_per_ev_and_atom": 0.58}, "notes_on_the_results": {"caution": ["Some or all of this alloy's cells have partly unmixed, into domains about as wide as a cell. So the values can depend on the cell's size, and needn't be a uniform glass's."]}, "run_times": ["r²SCAN ground state and Kubo–Greenwood sums in our DFT code (100 atoms): 282 s on 16 vCPUs (AMD EPYC)."]}